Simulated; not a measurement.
{"formula": "Li2CO3", "space_group": "P6_3/mcm", "property": "effective masses", "method": {"name": "r²SCAN without spin–orbit coupling or phonons, as the bare bands' conductivity masses, averaged over each edge's carriers at 300 K", "program": "The DFT code and BoltzTraP2 26.3.1", "known_error": "In our tests against HSE06 with spin–orbit coupling, r²SCAN's mean masses were 8% off for the electrons of 12 semiconductors and 13% off for the holes of nine, which were mostly too light."}, "notes": ["A carrier's mass is the harmonic mean over directions.", "The distance to the next band is the least at one k-point, among the states within 0.1 eV of the edge.", "The remaining notes are on the crystal's structure and ground state.", "A real form can lie above another if it is made at high pressure or temperature. DFT can also misrank two forms, as r²SCAN puts rutile above anatase, and hcp Co above bcc.", "The gap in r²SCAN is typically 20 to 30% too narrow, by our tests."], "caution": "The crystal's structure or ground state is in some doubt; see the notes after the results.", "structure": {"cell": {"a": 4.587, "c": 5.296}, "sites": [["Li", "4d", "1/3", "2/3", 0], ["C", "2a", 0, 0, 0.25], ["O", "6g", 0.2813, 0, 0.25]], "relaxed_in": "r²SCAN", "starting_structure": "a calculated one from the Materials Project"}, "values": {"electron_mass_mₑ": 1.4, "electron_masses_by_direction_mₑ": {"in the ab plane": 1.8, "along c": 0.99}, "electron_density_of_states_mass_mₑ": 1.4, "effective_density_of_conduction_states_at_300_K_per_cm3": 4.2e+19, "conduction_bottom_at": "Γ", "distance_to_the_next_conduction_band_eV": 2.56, "hole_mass_mₑ": 2.2, "hole_masses_by_direction_mₑ": {"in the ab plane": 1.7, "along c": 4.9}, "hole_density_of_states_mass_mₑ": 3.8, "effective_density_of_valence_states_at_300_K_per_cm3": 1.9e+20, "valence_top_at": "K", "distance_to_the_next_valence_band_eV": 0.27}, "ground_state": {"method": "r²SCAN", "program": "dft", "energy_above_hull_meV_per_atom": 47, "magnetic_order": "none"}, "notes_on_the_results": {"notes": ["The remaining notes are on the crystal's structure and ground state.", "The crystal lies 47 meV per atom above another structure of this formula, a measured one (COD 9009642) in space group C2/c."]}, "run_times": {"this_property": ["r²SCAN single point with band energies, 2 runs (12 atoms, 5×5×5 k-mesh): 6 s (bands at 25 k-points) and 7 s (bands at 60 k-points) on 4 vCPUs (AMD EPYC).", "r²SCAN single point with band energies, 3 runs (12 atoms, 5×5×5 k-mesh): from 5 s to 6 s (both of those: bands at 320 k-points) on 16 vCPUs (AMD EPYC), summing to 17 s.", "BoltzTraP2, band interpolation and Boltzmann transport (12 atoms, 3 bands, 251 irreducible k-points): 5 s on 4 vCPUs (AMD EPYC).", "Together these used 5.7 vCPU-minutes."]}}